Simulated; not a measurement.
{"formula": "Sr3MgGe2O8", "space_group": "C2/c", "property": "electric field gradients and quadrupole couplings", "method": {"name": "r²SCAN", "program": "dft", "known_error": "In our tests on 74 crystals, 83 quadrupole couplings of various elements lay typically 10% from the measured ones, and within 25% four times in five, though small ones can be far off."}, "notes": ["The gradients are for atoms at rest. Vzz is the tensor's principal value of largest size. A coupling is the size of eQVzz/h, for the isotope's tabulated quadrupole moment Q (Stone, IAEA, INDC(NDS)-0833, 2021). A site's number counts its element's sites in the structure's order.", "The remaining notes are on the crystal's structure and ground state.", "The gap in r²SCAN is typically 20 to 30% too narrow, by our tests."], "structure": {"cell": {"a": 9.614, "b": 5.608, "c": 14.072, "beta": 90.97}, "sites": [["Sr", "4e", 0, 0.0624, 0.25], ["Sr", "8f", 0.1732, 0.4804, 0.5846], ["Mg", "4a", 0, 0, 0], ["Ge", "8f", 0.1592, 0.4819, 0.8616], ["O", "8f", 0.0609, 0.2234, 0.8812], ["O", "8f", 0.0748, 0.2878, 0.4259], ["O", "8f", 0.1784, 0.4051, 0.2484], ["O", "8f", 0.1826, 0.0507, 0.075]], "relaxed_in": "r²SCAN", "starting_structure": "a guess, made by putting other elements into another crystal's structure, and relaxing or resizing it with learned potentials"}, "values": {"sites": {"Sr1": {"Vzz_1e21_V_per_m2": 6.69, "asymmetry": 0.16, "isotope": "87Sr", "quadrupole_coupling_size_MHz": 49.4, "highest_NQR_line_MHz": 8.21}, "Sr2": {"Vzz_1e21_V_per_m2": -7.26, "asymmetry": 0.66, "isotope": "87Sr", "quadrupole_coupling_size_MHz": 53.5, "highest_NQR_line_MHz": 8.59}, "Mg": {"Vzz_1e21_V_per_m2": 1.11, "asymmetry": 0.49, "Vzz_axis": "towards a neighbouring O", "isotope": "25Mg", "quadrupole_coupling_size_MHz": 5.33, "highest_NQR_line_MHz": 1.53}, "Ge": {"Vzz_1e21_V_per_m2": -6.52, "asymmetry": 0.7, "isotope": "73Ge", "quadrupole_coupling_size_MHz": 30.9, "highest_NQR_line_MHz": 4.94}, "O1": {"Vzz_1e21_V_per_m2": 8.56, "asymmetry": 0.11, "isotope": "17O", "quadrupole_coupling_size_MHz": 5.3, "highest_NQR_line_MHz": 1.59}, "O2": {"Vzz_1e21_V_per_m2": 7.32, "asymmetry": 0.14, "isotope": "17O", "quadrupole_coupling_size_MHz": 4.53, "highest_NQR_line_MHz": 1.35}, "O3": {"Vzz_1e21_V_per_m2": 8.96, "asymmetry": 0.21, "isotope": "17O", "quadrupole_coupling_size_MHz": 5.55, "highest_NQR_line_MHz": 1.65}, "O4": {"Vzz_1e21_V_per_m2": 8.11, "asymmetry": 0.04, "isotope": "17O", "quadrupole_coupling_size_MHz": 5.02, "highest_NQR_line_MHz": 1.51}}}, "ground_state": {"method": "r²SCAN", "program": "dft", "energy_above_hull_meV_per_atom": 1, "magnetic_order": "none"}, "run_times": {"this_property": ["r²SCAN single point with electric field gradients (28 atoms, 120 k-points): 12 s on 16 vCPUs (AMD EPYC)."]}}